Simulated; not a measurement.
{"formula": "LaCeSi3", "space_group": "Cmcm", "property": "orbital make-up of the electronic states", "method": {"name": "r²SCAN, with Löwdin's projections of the states", "program": "our DFT code", "known_error": "In our tests on 61 crystals, our DFT code and VASP agreed within 0.05 eV on a centre and 1 point on a share nine times in ten, but another choice of orbitals often changes a share by 10 to 60% of itself, and typically moves a centre by 0.1 eV, or by 0.3 for an early metal's d and 0.7 for a metal's p."}, "notes": ["Our DFT code projects the states on free atoms' orbitals, made orthogonal by Löwdin's method, and our own script averages over energy, so counts and shares are approximate.", "A shell's centre is the mean energy of the middle 80% of its filled states, over all its element's atoms, and its marks are the means around their 10% and 90% points. Its count includes its share of the bonds, so a formally empty shell has one too.", "Energies are from the Fermi level, and states are counted down to −12 eV, or −17 for La 5d, Ce 5d and Si 3p. A shell may have gaps between its marks, so its centre is a mean and needn't be a level. Weight in a distant band can pull a mark far out, and the centre too.", "Densities of states are of both spins, and are converged to about 5%, except beside narrow peaks and in dips. Those at the Fermi level are averaged over about 0.1 eV, so beside a steep edge they take in its tail.", "The rest of the states lies in shells that aren't named, such as most elements' outer s, or in no orbital, as between the atoms. Most metals' empty p shells aren't projected on, so their neighbours' counts and shares take in part of that weight.", "The d shells of La and Ce are wide enough to take in part of the neighbours' states, so their weight in the filled states and at the Fermi level can be too high.", "The f shell of La is empty in the free atom, so its count is mixed in from other states, and its weight in the filled states and at the Fermi level depends much on the projection.", "These states are calculated without spin–orbit coupling, which would split Ce 4f.", "The remaining notes are on the crystal's structure and ground state.", "r²SCAN leaves the 4f electron of trivalent Ce at the Fermi level, which can make an insulator a metal. A partly filled 4f shell has several states in r²SCAN, and a calculation can end in one that is up to 0.1 eV per atom above the lowest.", "r²SCAN can give a metal moments that are too large, or that the real one lacks, and can choose the wrong order."], "values": {"filled_shells": {"La 5d": {"electrons_per_atom": 2.3, "centre_eV": -2.47, "lower_mark_eV": -8.2, "upper_mark_eV": -0.4}, "La 4f": {"electrons_per_atom": 0.2, "centre_eV": -1.5, "lower_mark_eV": -5.6, "upper_mark_eV": -0.1}, "Ce 5d": {"electrons_per_atom": 2.4, "centre_eV": -1.98, "lower_mark_eV": -6.6, "upper_mark_eV": -0.3}, "Ce 4f": {"electrons_per_atom": 1.1, "centre_eV": -0.39, "lower_mark_eV": -1.7, "upper_mark_eV": -0.1}, "Si 3p": {"electrons_per_atom": 2.8, "centre_eV": -3.44, "lower_mark_eV": -7.7, "upper_mark_eV": -1.1}}, "states_at_the_fermi_level_per_eV_per_atom": 0.53, "mean_states_per_eV_per_atom_in_ranges_from_the_fermi_level": {"−1.5 to 0 eV": 0.59, "−0.3 to 0 eV": 0.92, "0 to 0.3 eV": 0.6, "0 to 1.5 eV": 1.7}, "shares_at_the_fermi_level_percent": {"Ce 4f": 24, "Si 3p": 23, "Ce 5d": 21, "La 5d": 16, "La 4f": 5, "the rest": 11}, "states_at_the_fermi_level_per_eV_per_atom_of_its_element": {"La 5d": 0.43, "La 4f": 0.13, "Ce 5d": 0.56, "Ce 4f": 0.65, "Si 3p": 0.2}}, "structure": {"cell": {"a": 4.474, "b": 25.102, "c": 4.026}, "sites": [["La", "4c", 0, 0.0691, 0.25], ["Ce", "4c", 0, 0.7987, 0.25], ["Si", "4c", 0, 0.3806, 0.25], ["Si", "4c", 0, 0.4754, 0.25], ["Si", "4c", 0, 0.6748, 0.25]], "relaxed_in": "r²SCAN", "starting_structure": "a calculated one from the Alexandria database"}, "ground_state": {"method": "r²SCAN", "program": "our DFT code", "energy_above_hull_meV_per_atom": 16, "magnetic_order": "antiferromagnetic"}, "notes_on_the_results": {"notes": ["Within 1.5 eV of the Fermi level the density of states, per eV and atom and averaged over about 0.1 eV, is highest (3.57) at +1.35 eV. Within 1.5 eV of the Fermi level it is lowest (0.32) at −1.20 eV."]}, "run_times": {"this_property": ["Our DFT code, r²SCAN single point with density of states (20 atoms, 320 k-points, 1,800-point k-mesh for the density of states, spin-polarised): 8.2 min on 16 vCPUs (Intel Xeon)."]}}